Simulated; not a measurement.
{"reaction": "Mo(EtCp)(CO)2(NO) → Mo(EtCp)(CO)(NO) + CO", "what": "Loss of CO from dicarbonyl(ethylcyclopentadienyl)(nitrosyl)molybdenum as a neutral molecule, in the gas", "ligands": {"EtCp": "ethylcyclopentadienyl", "CO": "carbonyl", "NO": "nitrosyl"}, "about": "Each species is calculated as one uncharged molecule in vacuum, in its lowest form found, whatever its form in a real solid, liquid or vapour. Molecules are chosen to fill series, and some have never been made.", "series": ["Loss of CO from Mo(CO)2(NO)Z as a neutral molecule, in the gas"], "method": {"program": "The DFT code, in Gaussian basis sets, with all electrons and scalar relativity (X2C).", "structures": "Shapes, conformers and spins were searched with the learned potential OrbMol-v2. The lowest few of each spin were then relaxed in PBE0-D3(BJ), which also gave the harmonic vibrations. That used x2c-TZVPPall on C and H, and the energies' basis on other atoms.", "energies": "Single points on those structures, each with a search for lower electronic states, in x2c-TZVPPall (quadruple zeta from K on) with added diffuse functions, and with no counterpoise correction. Open shells are unrestricted, and so is a singlet where that lowers it. Each species has the spin that is lowest in ωB97M-V, which is the main method. ωB97M(2) is a double hybrid. Its second-order term can fail badly for a partly filled d shell, above all in the first row.", "CCSD(T)": "On restricted Hartree–Fock orbitals, in x2c-TZVPPall, plus MP2's change on going to x2c-QZVPPall with added diffuse functions. Hf to Hg instead have cc-pwCVTZ-PP and cc-pwCVQZ-PP, with core potentials. The valence is correlated, with any shells just under it, and the rest is frozen. It isn't extrapolated to a complete basis.", "thermal_terms": "An ideal gas at 1 bar, of rigid rotors with PBE0-D3(BJ)'s unscaled harmonic vibrations. The entropy of modes under about 100 cm⁻¹ is damped by Grimme's formula. Only one conformer counts, so entropies and free energies of floppy molecules are rough. All the methods share these terms, and the spin–orbit shift.", "charges_and_bond_orders": "Intrinsic charges and spin populations come from the DFT code's own form of intrinsic atomic orbitals, and bond orders are Wiberg–Mayer indices in similar orbitals.", "spin_orbit_coupling": "Its shift is that of self-consistent two-component PBE0, in a triple-zeta basis with spin–orbit core potentials on heavy atoms. A light degenerate radical has its first-order lowering instead, and a free F, Cl or Br atom has its hydride's shift plus that lowering (an atom's from the DFT code's built-in PBE atom)."}, "check_against_measurements": "On 25 measured binding enthalpies of neutral ligands (mostly CO on transition metals, and amines and ethers on group 13), ωB97M-V is off by a mean of 13 kJ/mol (12%), and misses the marks that were set beforehand. Its changes between like molecules are 52% off, and 23 of the 27 clear ones have the right sign. The other methods' mean errors are PBE0-D3(BJ) 14% (a miss), r²SCAN-D4 17% (a miss), ωB97M(2) 27% (a miss), CCSD(T) 9.9% on 18. CCSD(T)'s leaves out 2 cases with a free Cu atom or opposed spins, withheld by a rule made after this check showed that such values can be far off.", "check_of_the_search": "Of 139 random reactions that were searched again, with 2.5 times the effort and other random starts, 0 of 263 species and 2 of 32 saddles came out over 4 kJ/mol lower. The largest fall in a barrier was 41 kJ/mol (13%). The reaction enthalpies moved by a mean of 0.1 kJ/mol (0.04%). That leaves out 1 whose repeat hadn't ended.", "products_less_reactants": {"enthalpy_at_298_K_kJ_per_mol": {"ωB97M-V": 198.2, "PBE0-D3(BJ)": 227.5, "r²SCAN-D4": 236.3, "ωB97M(2)": 208.7, "CCSD(T)": 202.8}, "agreement": "The 5 values agree on its sign. They span 38 kJ/mol, or 19% of ωB97M-V's.", "its_parts_kJ_per_mol": {"ωB97M-V electronic energy": 205.7, "spin–orbit shift": -0.3, "PBE0-D3(BJ) zero-point energy": -9.9, "heating to 298 K": 2.6}, "PBE0-D3(BJ)_entropy_at_298_K_J_per_mol_K": 152, "ωB97M-V_Gibbs_energy_at_1_bar_kJ_per_mol": {"298 K": 153, "500 K": 120, "700 K": 89}, "D3(BJ)_dispersion's_part_of_PBE0's_value_kJ_per_mol": 8.2}, "the_broken_bond_in_PBE0-D3(BJ)": {"ligand": "CO", "distances_Å": {"Mo–C": 1.978}, "bond_order": 1.01, "relaxed_force_constant_N_per_m": 271, "ligand's_intrinsic_charge_e": -0.07, "ligand's_Bader_charge_e": -0.29, "electronic_energy_to_part_the_unrelaxed_fragments_kJ_per_mol": 250, "their_relaxation_afterwards_kJ_per_mol": {"the rest": -13, "the ligand": -2}}, "ceilings_on_the_rate": {"method": "A rough ceiling, as no path was searched: the equilibrium constant, times the rate at which the two products would rejoin if every collision of hard spheres 5 Å across did so, and at most kT/h. A barrier to rejoining, a change of spin or the need to line up makes the real rate lower, perhaps by powers of ten. It's the forward rate alone, in the high-pressure limit, so a small molecule at a reactor's pressure can be far slower, and a surface far faster. The rates aren't checked against measurements, and an error of 10 kJ/mol changes one 8-fold at 300 °C. The methods share their entropies, whose error can be tenfold too, and isn't in the spread.", "200 °C": {"log10_of_the_rate_per_s": {"ωB97M-V": -3.9, "PBE0-D3(BJ)": -7.1, "r²SCAN-D4": -8.1, "ωB97M(2)": -5.1, "CCSD(T)": -4.4}, "spread_across_methods_in_powers_of_ten": 4.2, "in_ωB97M-V": {"set_by": "the products' parting", "ΔH_kJ_per_mol": 197, "log10_of_the_prefactor_of_exp(−ΔH/RT)_per_s": 17.9}}, "300 °C": {"log10_of_the_rate_per_s": {"ωB97M-V": -0.1, "PBE0-D3(BJ)": -2.7, "r²SCAN-D4": -3.5, "ωB97M(2)": -1.0, "CCSD(T)": -0.5}, "spread_across_methods_in_powers_of_ten": 3.5, "in_ωB97M-V": {"set_by": "the products' parting", "ΔH_kJ_per_mol": 196, "log10_of_the_prefactor_of_exp(−ΔH/RT)_per_s": 17.8}}, "400 °C": {"log10_of_the_rate_per_s": {"ωB97M-V": 2.6, "PBE0-D3(BJ)": 0.3, "r²SCAN-D4": -0.4, "ωB97M(2)": 1.8, "CCSD(T)": 2.2}, "spread_across_methods_in_powers_of_ten": 3.0, "in_ωB97M-V": {"set_by": "the products' parting", "ΔH_kJ_per_mol": 195, "log10_of_the_prefactor_of_exp(−ΔH/RT)_per_s": 17.8}}}, "species": [{"species": "Mo(EtCp)(CO)2(NO)", "name": "dicarbonyl(ethylcyclopentadienyl)(nitrosyl)molybdenum", "formula": "C9H9MoNO3", "spin": "singlet", "spins_tried": ["singlet", "triplet", "quintet"], "starts_relaxed": {"by the learned potential": 46, "by DFT, until clearly higher": 10}, "in_PBE0-D3(BJ)": {"bonds_to_the_centre": [{"ligand": "EtCp", "count": 1, "binds": "by 5 of its 5 possible donor atoms", "distances_Å": {"Mo–C": [2.351, 2.352, 2.361, 2.366, 2.375]}, "sum_of_those_bonds'_orders": 1.09, "ligand's_intrinsic_charge_e": -0.3}, {"ligand": "CO", "count": 2, "distances_Å": {"Mo–C": 1.974}, "bond_order": 1.02, "relaxed_force_constant_N_per_m": 275, "ligand's_intrinsic_charge_e": -0.08}, {"ligand": "NO", "count": 1, "distances_Å": {"Mo–N": 1.801}, "bond_order": 1.5, "relaxed_force_constant_N_per_m": 520, "ligand's_intrinsic_charge_e": -0.15}], "angles_degrees": {"C–Mo–C": [88], "C–Mo–EtCp": [121, 122], "C–Mo–N": [91], "EtCp–Mo–N": [131]}, "centre's_charge_e": {"intrinsic": 0.6, "Bader": 1.44}, "dipole_moment_D": 4.1, "highest_filled_level_eV": -6.31, "orbital_gap_eV": 4.57, "zero_point_energy_kJ_per_mol": 437.1, "entropy_at_298_K_J_per_mol_K": 500, "strongest_harmonic_infrared_bands_[cm⁻¹,km/mol]": [[484, 62], [826, 54], [1827, 1339], [2044, 1158], [2110, 748]], "atoms_Å": "Mo 0.000 0.000 0.000; C -2.158 -0.231 0.941; C -2.334 0.088 -0.428; C -3.069 1.262 -0.995; C -3.085 2.491 -0.104; C -1.778 -0.986 -1.183; C -1.274 -1.957 -0.276; C -1.509 -1.492 1.035; H -2.470 0.378 1.775; H -2.642 1.510 -1.969; H -4.099 0.943 -1.192; H -3.575 2.289 0.850; H -3.628 3.305 -0.585; H -2.071 2.837 0.105; H -1.776 -1.060 -2.260; H -0.803 -2.890 -0.544; H -1.240 -2.001 1.948; C 0.312 1.632 -1.066; O 0.447 2.586 -1.684; C 1.588 -0.803 -0.864; O 2.495 -1.295 -1.357; N 1.005 0.637 1.351; O 1.613 1.035 2.258"}}, {"species": "Mo(EtCp)(CO)(NO)", "name": "carbonyl(ethylcyclopentadienyl)(nitrosyl)molybdenum", "formula": "C8H9MoNO2", "spin": "singlet", "spins_tried": ["singlet", "triplet", "quintet"], "electronic_energies_of_other_low_spins_over_this_one_kJ_per_mol": {"triplet": {"ωB97M-V": 21.5, "PBE0-D3(BJ)": 20.2, "r²SCAN-D4": 24.1, "ωB97M(2)": 45.3}}, "starts_relaxed": {"by the learned potential": 106, "by DFT, until clearly higher": 8}, "in_PBE0-D3(BJ)": {"bonds_to_the_centre": [{"ligand": "EtCp", "count": 1, "binds": "by 5 of its 5 possible donor atoms", "distances_Å": {"Mo–C": [2.248, 2.259, 2.341, 2.356, 2.389]}, "sum_of_those_bonds'_orders": 1.43, "ligand's_intrinsic_charge_e": -0.27}, {"ligand": "CO", "count": 1, "distances_Å": {"Mo–C": 1.954}, "bond_order": 1.15, "relaxed_force_constant_N_per_m": 284, "ligand's_intrinsic_charge_e": -0.16}, {"ligand": "NO", "count": 1, "distances_Å": {"Mo–N": 1.782}, "bond_order": 1.64, "relaxed_force_constant_N_per_m": 541, "ligand's_intrinsic_charge_e": -0.22}], "angles_degrees": {"C–Mo–EtCp": [119], "C–Mo–N": [92], "EtCp–Mo–N": [124]}, "centre's_charge_e": {"intrinsic": 0.64, "Bader": 1.31}, "dipole_moment_D": 3.93, "highest_filled_level_eV": -5.65, "orbital_gap_eV": 3.26, "zero_point_energy_kJ_per_mol": 413.8, "entropy_at_298_K_J_per_mol_K": 455, "strongest_harmonic_infrared_bands_[cm⁻¹,km/mol]": [[820, 31], [1787, 1236], [2031, 1002], [3032, 27], [3138, 21]], "atoms_Å": "Mo 0.000 0.000 0.000; C 2.194 0.565 -0.591; C 1.240 1.221 -1.441; C 1.195 1.140 -2.933; C -0.156 1.478 -3.538; C 0.502 2.107 -0.600; C 0.992 2.007 0.735; C 2.023 1.043 0.724; H 2.924 -0.161 -0.916; H 1.498 0.136 -3.240; H 1.956 1.822 -3.331; H -0.124 1.382 -4.624; H -0.454 2.503 -3.308; H -0.929 0.810 -3.157; H -0.288 2.764 -0.928; H 0.648 2.569 1.588; H 2.576 0.707 1.591; C -0.164 -1.406 -1.348; O -0.224 -2.112 -2.255; N -1.749 0.336 -0.059; O -2.852 0.710 -0.182"}}, {"species": "CO", "name": "carbon monoxide", "formula": "CO", "smiles": "[C-]#[O+]", "spin": "singlet"}], "run_times": ["search over shapes, conformers and spins, with the learned potential OrbMol-v2, 3 runs (2 to 23 atoms): 11 to 611 s each on 4 vCPUs (AMD EPYC, Intel Xeon).", "PBE0-D3(BJ) relaxations and vibrations, in the DFT code (23 atoms): 1,857 s on 16 vCPUs (AMD EPYC).", "single points in four functionals, with PBE0's charges and bond orders, in the DFT code (23 atoms): 168 s on 16 vCPUs (AMD EPYC).", "PBE0-D3(BJ) relaxations and vibrations, in the DFT code (21 atoms): 3,731 s on 8 vCPUs (AMD EPYC).", "single points in four functionals, with PBE0's charges and bond orders, in the DFT code, 2 runs (21 atoms): 377 to 715 s each on 8 vCPUs (AMD EPYC).", "PBE0-D3(BJ) relaxations and vibrations, in the DFT code (2 atoms): 6 s on 4 vCPUs (AMD EPYC).", "single points in four functionals, with PBE0's charges and bond orders, in the DFT code (2 atoms): 9 s on 4 vCPUs (AMD EPYC).", "PBE0 single points without and with spin–orbit coupling, in the DFT code, 2 runs (21 to 23 atoms): 33 to 35 s each on 8 vCPUs (AMD EPYC, Intel Xeon).", "CCSD(T) in a triple-zeta basis, and MP2 in a quadruple-zeta one, in the DFT code, 2 runs (21 to 23 atoms): 42 to 57 s each on one H200.", "PBE0 single points without and with spin–orbit coupling, in the DFT code (2 atoms): 3 s on 4 vCPUs (AMD EPYC).", "CCSD(T) in a triple-zeta basis, and MP2 in a quadruple-zeta one, in the DFT code (2 atoms): 3 s on 4 vCPUs (AMD EPYC).", "PBE0-D3(BJ) single points of the two unrelaxed fragments, in the DFT code (21 atoms): 83 s on 8 vCPUs (AMD EPYC)."]}